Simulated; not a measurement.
{"formula": "SrFe2P2", "space_group": "I4/mmm", "property": "surface energy and work function", "of": {"face": "(1 0 1)", "termination": "half a plane of Sr, with Fe at 0.91 Å beneath it as cut"}, "method": {"name": "r²SCAN on a slab", "program": "dft", "known_error": "In our r²SCAN tests on four faces of Fe and Ni, work functions were 0.25 to 1.0 eV too low, and Fe's mean surface energy matched measurement; other magnets' are untested."}, "notes": ["The slab was started in the crystal's magnetic order, and no other was tried at the face.", "The surface stress is rough: in our test on one face of a metal, it went from 0.8 to 1.9 N/m with the mesh and the thickness.", "The moments are sizes, for each element's outermost atoms, however deep those lie. Each is within a sphere whose radius is about 0.4 of its atom's shortest bond, so a change in that bond at the face changes the value by that alone.", "The cut leaves half of one plane on each side, and a face that ends in a whole plane can have very different values.", "The cut breaks 16.5 Sr–P (3.20 to 3.27 Å), 8.3 Fe–Fe (2.68 to 2.76 Å) and 8.3 Fe–P (2.29 Å) bonds per nm², for the two new faces together.", "The slab is bare and stoichiometric. A learned potential (PET-OMat) chose its cut and starting positions, from which r²SCAN relaxed it. A reconstruction may have been missed, and no other thickness was tried.", "The remaining notes are on the crystal's structure and ground state.", "In square sheets of Fe in tetrahedra, r²SCAN gives moments that are too large, and often a gap. Real crystals with such sheets are mostly metals, with smaller moments or, as in FeSe and LiFeAs, no magnetic order.", "r²SCAN can give a metal moments that are too large, or that the real one lacks, and can choose the wrong order."], "caution": "Some of these results are doubtful; see the notes after them.", "structure": {"cell": {"a": 3.847, "c": 11.981}, "sites": [["Sr", "2a", 0, 0, 0], ["Fe", "4d", 0, 0.5, 0.25], ["P", "4e", 0, 0, 0.3536]], "relaxed_in": "r²SCAN", "starting_structure": "a calculated one from the Materials Project", "slab": {"atoms": 30, "thickness_A": 11.0, "surface_cell": {"a": 6.6, "b": 7.69, "gamma": 72.5}}}, "values": {"surface_energy_J_per_m2": 1.23, "work_function_eV": 2.78, "tensile_surface_stress_averaged_over_directions_N_per_m": -0.3, "outer_atoms_move_out_from_slab_middle_A": {"Sr": -0.26}, "moment_within_spheres_of_topmost_atoms_μB": {"Fe": 2.51}, "their_moment_within_spheres_in_the_crystal_μB": {"Fe": 2.43}}, "ground_state": {"method": "r²SCAN", "program": "dft", "energy_above_hull_meV_per_atom": 0, "magnetic_order": "antiferromagnetic"}, "notes_on_the_results": {"notes": ["Those differ slightly, which adds to the error of any difference between the runs, and can by itself fail a check.", "Another cut of this face gives 1.17 J/m².", "The remaining notes are on the crystal's structure and ground state.", "In its magnetic order, a distortion strains the crystal by up to 1.6%, which is averaged out in the structure that is given."]}, "run_times": {"this_property": ["The learned potential PET-OMat, first guess at the structure, which DFT may not use (10 atoms): 12 s on 4 vCPUs (AMD EPYC).", "The learned potential PET-OMat, screening and relaxations of candidate slabs, 3 runs (at most 96 atoms): from 50 s (1 face) to 1.8 min (12 faces) on 16 vCPUs (AMD EPYC), summing to 3.8 min.", "r²SCAN relaxation in a fixed cell, 4 runs (spin-polarised, cell with vacuum): from 44 s (20 atoms, 49 k-points, 5 steps) to 3.0 min (30 atoms, 30 k-points, 7 steps) on 16 vCPUs (AMD EPYC), summing to 6.2 min.", "r²SCAN single point (20 atoms, 110 k-points, spin-polarised, cell with vacuum): 1.9 min on 16 vCPUs (AMD EPYC).", "r²SCAN single point, 6 runs (spin-polarised): from 29 s (10 atoms, 1,210 k-points) to 2.9 min (30 atoms, 72 k-points, cell with vacuum) on 16 vCPUs (AMD EPYC), summing to 7.3 min.", "Together these used 5.1 vCPU-hours.", "These runs were for 4 cuts of its faces together."]}}